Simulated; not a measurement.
{"formula": "Mg2Sn2As3P", "space_group": "C2", "property": "electric field gradients and quadrupole couplings", "method": {"name": "r²SCAN+rVV10", "program": "dft", "known_error": "In our tests on 74 crystals, 83 quadrupole couplings of various elements lay typically 10% from the measured ones, and within 25% four times in five, though small ones can be far off."}, "notes": ["The gradients are for atoms at rest. Vzz is the tensor's principal value of largest size. A coupling is the size of eQVzz/h, for the isotope's tabulated quadrupole moment Q (Stone, IAEA, INDC(NDS)-0833, 2021). A site's number counts its element's sites in the structure's order.", "Spin–orbit coupling is left out, which can move the gradients at and beside Sn. In our tests it moved some heavy elements' by next to nothing, and Bi's in Bi₂Se₃ by over half.", "The remaining notes are on the crystal's structure and ground state.", "The gap in r²SCAN+rVV10 is typically 20 to 30% too narrow, by our tests."], "caution": "Some of these results are doubtful; see the notes after them.", "values": {"sites": {"Mg": {"Vzz_1e21_V_per_m2": -0.45, "asymmetry": 0.87, "isotope": "25Mg", "quadrupole_coupling_size_MHz": 2.18, "highest_NQR_line_MHz": 0.59}, "Sn": {"Vzz_1e21_V_per_m2": -0.55, "asymmetry": 0.85}, "As1": {"Vzz_1e21_V_per_m2": -21.3, "asymmetry": 0.66, "Vzz_axis": "at 89° to its shortest bond (to Sn)", "isotope": "75As", "quadrupole_coupling_size_MHz": 160, "highest_NQR_line_MHz": 85.7}, "As2": {"Vzz_1e21_V_per_m2": -21.2, "asymmetry": 0.68, "Vzz_axis": "at 34° to its shortest bond (to Mg)", "isotope": "75As", "quadrupole_coupling_size_MHz": 159, "highest_NQR_line_MHz": 85.5}, "P": {"Vzz_1e21_V_per_m2": -8.33, "asymmetry": 0.78}}}, "structure": {"cell": {"a": 13.185, "b": 6.045, "c": 6.005, "beta": 116.86}, "sites": [["Mg", "4c", 0.121, 0, 0.863], ["Sn", "4c", 0.1242, 0.5104, 0.3778], ["As", "2a", 0, 0.2578, 0], ["As", "4c", 0.2502, 0.2578, 0.7532], ["P", "2b", 0, 0.7495, 0.5]], "relaxed_in": "r²SCAN+rVV10", "starting_structure": "a calculated one from the Open Quantum Materials Database"}, "ground_state": {"method": "r²SCAN+rVV10", "program": "dft", "energy_above_hull_meV_per_atom": 2, "magnetic_order": "none"}, "notes_on_the_results": {"notes": ["By Löwdin's projections, As1's p orbital along the axis of Vzz holds 1.69 electrons, and the two across it 1.24 each on average; As2's p orbital along the axis of Vzz holds 1.69 electrons, and the two across it 1.24 each on average. These counts move charge from anions to cations, so they compare only between sites with like neighbours, and to about 0.03 electron. They can explain a change of tens of percent in a gradient, but no smaller one.", "Where the asymmetry is near 1, Vzz's sign and axis say little."]}, "run_times": {"this_property": ["r²SCAN+rVV10 single point with electric field gradients (8 atoms, 200 k-points): 23 s on 4 vCPUs (AMD EPYC).", "r²SCAN+rVV10 single point (8 atoms, 200 k-points): 31 s on 4 vCPUs (AMD EPYC).", "Together these used 3.6 vCPU-minutes."]}}